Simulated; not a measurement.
{"material": "HfO2, as a (001) film at -1% biaxial strain", "wanted": "its permittivity, stiffness and piezoelectric constants", "series": ["Fluorite oxides, in a cell of 32 formula units, as a (001) film at -1% strain: the host changes", "HfO2, in a cell of 32 formula units, as a (001) film: the strain changes", "HfO2, in a cell of 32 formula units, as a film at -1% strain: the film's plane changes"], "method": "Plane-wave PAW DFT in our DFT code, at 0 K, in a neutral periodic cell of 32 formula units, Hf32O64, with a smooth cutoff centred at 570 eV (510 in HSE06). Structures were searched with the learned potential PET-MAD, and relaxed on the forces of r²SCAN+rVV10. The film is a bulk cell with no surfaces, whose plane is held at this strain from the same composition's stress-free polar phase (positive is tensile). It can stretch and shear out of that plane. The other phases are clamped to that plane, each in the lowest of the orientations that fit it best. One that wasn't found may last in an orientation that fits less well. Values in r²SCAN, PBEsol and LDA are each relaxed again in that functional, on its own lattice. Gaps are between the last filled and the first empty level on four k-points that include Γ, after a search for lower electronic states, and HSE06's are on the r²SCAN+rVV10 structures. Optical permittivities and Born charges are by perturbation theory, on k-points that our DFT code refines. The ions' harmonic response, the stiffness and the Berry phases are by finite differences on the k-point (¼, ¼, ¼).", "definitions": "Permittivities are relative and at fixed strain, stiffnesses are at fixed field, and piezoelectric constants are the proper ones. All are those of one domain, with no part from moving walls, hopping defects or a change of phase. Axes 1, 2 and 3 are x, y and z, which lie along or near each cell's a, b and c. In the polar phase a is the long axis, and c points along the polarisation as counted from the fluorite structure. The tetragonal phase has a cell like the fluorite's, and its fourfold axis is that of its largest shift, which is usually a. d33f is along the normal of the film, with the plane across it clamped. A mean is a third of the trace. Stiffnesses are the slopes of the stress in the strained state, and C13 is that of σ3. The effective polar frequency is that at which one vibration with all the Born charges' strength would give the ions' part of the permittivity. The shifts are means along axis 3, for a field or a strain along it, and linearity is tested only there. Coordinations are Hoppe's effective ones.", "known_errors": ["Mean errors of r²SCAN+rVV10 against measurements at room temperature, with marks that were set beforehand: monoclinic and polar fluorites' static permittivity, 17% on 4 values (mark 25%); bulk yttria-stabilised zirconia's static permittivity, 21% on 4 values (mark 20%) and 44% on 1 change with doping, which misses; doped tetragonal and cubic films' static permittivity, 41% on 6 values (mark 25%), which misses; yttria-stabilised zirconia's optical permittivity, 9% on 1 value (mark 10%).", "For HfO2 and its alloys alone, the sizes were off by these amounts: static permittivity −31 to +145% (8 values).", "For ZrO2 and its alloys alone, the sizes were off by these amounts: static permittivity −11 to +27% (6 values); optical permittivity +9% (1 value).", "Laboratories differ by up to about half on these permittivities. Stiffnesses, piezoelectric constants, strained films and uncompensated vacancies weren't checked against measurements.", "Against denser k-meshes, in one or two doped cells, the semilocal permittivities, stiffnesses and e33 moved by 0.2% at most, and the shears' e by under 2%, but the one k-point splits tetragonal HfO2's two equal principal values by up to 6%.", "In 16 polar cells VASP, along our DFT code's patterns of shifts, differed on average by 2.9% in the ions' part of ε33, 3.7% in e33 and 0.6% in C33.", "In 3 doped hafnias, the standard deviation between two or three quasi-random arrangements was 0 to 2% in the monoclinic phase's mean static permittivity, 1 to 5% in the polar one's, 18 to 39% in the tetragonal one's and 7 to 43% in e33.", "In 5 doped zirconias, the standard deviation between two or three quasi-random arrangements was 0 to 1% in the monoclinic phase's mean static permittivity, 1 to 10% in the polar one's, 2 to 7% in the tetragonal one's and 3 to 32% in e33."], "phases": {"polar orthorhombic (Pca2₁)": {"mean_static_permittivity": {"r²SCAN+rVV10": 20.1, "r²SCAN": 20.7, "PBEsol": 21.4, "LDA": 20.4}, "static_permittivity_normal_to_the_film": {"r²SCAN+rVV10": 20.8, "r²SCAN": 21.3, "PBEsol": 21.6, "LDA": 20.4}, "static_permittivity_11_22_33": {"r²SCAN+rVV10": [18.0, 21.6, 20.8], "r²SCAN": [18.5, 22.3, 21.3], "PBEsol": [19.2, 23.4, 21.6], "LDA": [18.3, 22.4, 20.4]}, "mean_optical_permittivity": {"r²SCAN+rVV10": 4.74, "r²SCAN": 4.72, "PBEsol": 5.14, "LDA": 5.16}, "e33_C_per_m2": {"r²SCAN+rVV10": -1.11, "r²SCAN": -0.96, "PBEsol": -1.05, "LDA": -1.2}, "e31_C_per_m2": {"r²SCAN+rVV10": -1.19, "r²SCAN": -1.36, "PBEsol": -1.16, "LDA": -0.98}, "e32_C_per_m2": {"r²SCAN+rVV10": -1.43, "r²SCAN": -1.41, "PBEsol": -1.38, "LDA": -1.36}, "e15_C_per_m2": {"r²SCAN+rVV10": -0.12, "r²SCAN": -0.16, "PBEsol": -0.12, "LDA": -0.07}, "e24_C_per_m2": {"r²SCAN+rVV10": 0.71, "r²SCAN": 0.71, "PBEsol": 0.75, "LDA": 0.78}, "d33f_pm_per_V": {"r²SCAN+rVV10": -2.62, "r²SCAN": -2.25, "PBEsol": -2.57, "LDA": -2.84}, "C11_C22_C33_GPa": {"r²SCAN+rVV10": [455, 427, 425], "r²SCAN": [438, 427, 428], "PBEsol": [433, 407, 407], "LDA": [467, 426, 423]}, "C23_C13_C12_GPa": {"r²SCAN+rVV10": [146, 136, 186], "r²SCAN": [144, 129, 177], "PBEsol": [142, 134, 180], "LDA": [151, 150, 199]}, "C44_C55_C66_GPa": {"r²SCAN+rVV10": [102, 107, 153], "r²SCAN": [100, 102, 148], "PBEsol": [93, 99, 144], "LDA": [98, 108, 154]}, "gap_eV": {"r²SCAN+rVV10": 4.99, "r²SCAN": 4.99, "PBEsol": 4.39, "LDA": 4.37, "HSE06": 6.16}, "lattice_constants_A": {"r²SCAN+rVV10": [5.179, 4.968, 5.075], "r²SCAN": [5.194, 4.98, 5.091], "PBEsol": [5.176, 4.968, 5.075], "LDA": [5.131, 4.928, 5.032]}, "what_explains_them_in_r²SCAN+rVV10": {"volume_per_cation_site_A3": 32.65, "density_g_per_cm3": 10.706, "by_element": {"Hf": {"coordination": 6.8, "bond_A": 2.124, "bader_charge_e": 2.73, "mean_born_charge_e": 5.21, "shift_against_O_pm_per_MV_per_cm": 0.63, "shift_against_O_pm_per_percent_of_strain": -0.89}, "O": {"coordination": 3.4, "bond_A": 2.122, "bader_charge_e": -1.36, "mean_born_charge_e": -2.6}}, "mean_stress_in_the_plane_GPa": -5.1, "anions'_mean_polar_shift_A": 0.294, "effective_polar_frequency_per_cm": 322, "ions'_part_of_the_permittivity_33": {"linear": 16.1, "between fields of ±1 MV/cm": 16.1}, "with_the_ions_clamped": {"e33_C_per_m2": 0.65, "C33_GPa": 464}, "ions'_part_of_e33_C_per_m2": {"linear": -1.76, "between strains of ±0.5%": -1.76}}}, "tetragonal (P4₂/nmc)": {"orientation": "It has its fourfold axis in the film's plane.", "mean_static_permittivity": {"r²SCAN+rVV10": 60.6, "r²SCAN": 77.9, "PBEsol": 66.1, "LDA": 50.4}, "static_permittivity_normal_to_the_film": {"r²SCAN+rVV10": 89.8, "r²SCAN": 120.2, "PBEsol": 99.2, "LDA": 71.7}, "static_permittivity's_principal_values": {"r²SCAN+rVV10": [16.7, 75.2, 89.8], "r²SCAN": [16.6, 96.8, 120.2], "PBEsol": [17.8, 81.4, 99.2], "LDA": [17.9, 61.6, 71.7]}, "mean_optical_permittivity": {"r²SCAN+rVV10": 4.77, "r²SCAN": 4.75, "PBEsol": 5.18, "LDA": 5.22}, "gap_eV": {"r²SCAN+rVV10": 5.17, "r²SCAN": 5.23, "PBEsol": 4.53, "LDA": 4.44, "HSE06": 6.34}, "lattice_constants_A": {"r²SCAN+rVV10": [5.179, 4.968, 5.067], "r²SCAN": [5.194, 4.98, 5.081], "PBEsol": [5.176, 4.968, 5.065], "LDA": [5.131, 4.928, 5.021]}, "share_of_Hf_and_Zr_with_eight_bonds_of_those_that_vacancies_allow": {"r²SCAN+rVV10": 1.0, "r²SCAN": 1.0, "PBEsol": 1.0, "LDA": 1.0}, "what_explains_them_in_r²SCAN+rVV10": {"volume_per_cation_site_A3": 32.6, "density_g_per_cm3": 10.723, "by_element": {"Hf": {"coordination": 6.7, "bond_A": 2.134, "bader_charge_e": 2.74, "mean_born_charge_e": 5.28, "shift_against_O_pm_per_MV_per_cm": 3.27}, "O": {"coordination": 3.3, "bond_A": 2.134, "bader_charge_e": -1.37, "mean_born_charge_e": -2.64}}, "mean_stress_in_the_plane_GPa": -4.2, "anions'_mean_tetragonal_shift_along_a_b_c_A": [0.26, 0.0, 0.0], "effective_polar_frequency_per_cm": 170, "ions'_part_of_the_permittivity_33": {"linear": 84.8, "between fields of ±1 MV/cm": 83.4}}}, "monoclinic (P2₁/c)": {"orientation": "It has its long axis (when stress-free) along the film's normal and its twofold axis in the film's plane.", "mean_static_permittivity": {"r²SCAN+rVV10": 16.9, "r²SCAN": 17.2, "PBEsol": 17.7, "LDA": 17.0}, "static_permittivity_normal_to_the_film": {"r²SCAN+rVV10": 14.4, "r²SCAN": 14.7, "PBEsol": 15.0, "LDA": 14.3}, "static_permittivity's_principal_values": {"r²SCAN+rVV10": [14.0, 17.8, 18.8], "r²SCAN": [14.2, 18.3, 19.0], "PBEsol": [14.6, 18.8, 19.8], "LDA": [14.0, 17.9, 19.1]}, "mean_optical_permittivity": {"r²SCAN+rVV10": 4.61, "r²SCAN": 4.58, "PBEsol": 4.98, "LDA": 5.01}, "gap_eV": {"r²SCAN+rVV10": 4.68, "r²SCAN": 4.66, "PBEsol": 4.02, "LDA": 4.0, "HSE06": 5.8}, "lattice_constants_A": {"r²SCAN+rVV10": [5.179, 4.968, 5.285], "r²SCAN": [5.194, 4.98, 5.317], "PBEsol": [5.176, 4.968, 5.301], "LDA": [5.131, 4.928, 5.248]}, "what_explains_them_in_r²SCAN+rVV10": {"angles_deg": [81.6, 90.0, 90.0], "volume_per_cation_site_A3": 33.63, "density_g_per_cm3": 10.393, "by_element": {"Hf": {"coordination": 6.7, "bond_A": 2.116, "bader_charge_e": 2.72, "mean_born_charge_e": 5.14, "shift_against_O_pm_per_MV_per_cm": 0.39}, "O": {"coordination": 3.4, "bond_A": 2.116, "bader_charge_e": -1.36, "mean_born_charge_e": -2.57}}, "mean_stress_in_the_plane_GPa": -5.3, "effective_polar_frequency_per_cm": 357, "ions'_part_of_the_permittivity_33": {"linear": 9.9, "between fields of ±1 MV/cm": 9.9}}}}, "changes": {"from": "HfO2, as a (001) film at 0% biaxial strain", "the polar phase's static permittivity normal to the film": {"r²SCAN+rVV10": -0.5, "r²SCAN": -0.7, "PBEsol": -0.6, "LDA": -0.5, "methods_agree_on_the_sign": "yes"}, "the polar phase's e33, in C/m²": {"r²SCAN+rVV10": 0.29, "r²SCAN": 0.32, "PBEsol": 0.29, "LDA": 0.27, "methods_agree_on_the_sign": "yes"}, "the polar phase's d33 with its plane clamped, in pm/V": {"r²SCAN+rVV10": 0.8, "r²SCAN": 0.86, "PBEsol": 0.85, "LDA": 0.8, "methods_agree_on_the_sign": "yes"}, "the tetragonal phase's static permittivity normal to the film, with its fourfold axis in the film's plane": {"r²SCAN+rVV10": -37.8, "r²SCAN": -74.6, "PBEsol": -45.1, "LDA": -21.4, "methods_agree_on_the_sign": "yes"}, "the monoclinic phase's static permittivity normal to the film, with its long axis (when stress-free) along the film's normal and its twofold axis in the film's plane": {"r²SCAN+rVV10": -0.1, "r²SCAN": -0.2, "PBEsol": -0.2, "LDA": -0.2, "methods_agree_on_the_sign": "too close to tell"}}, "r²SCAN+rVV10_structure_of_the_polar_phase": {"cell_A": [[10.357, 0.0, 0.0], [0.0, 9.937, 0.0], [0.0, -0.002, 10.151]], "fractional_positions": {"Hf": "0.9835 0.9907 0.0000; 0.9835 0.9907 0.5000; 0.0165 0.7593 0.7500; 0.0165 0.7593 0.2500; 0.9835 0.4907 0.0000; 0.9835 0.4907 0.5000; 0.0165 0.2593 0.7500; 0.0165 0.2593 0.2500; 0.7665 0.9908 0.7500; 0.7665 0.9908 0.2500; 0.7335 0.7592 0.0000; 0.7335 0.7592 0.5000; 0.7665 0.4908 0.7500; 0.7665 0.4908 0.2500; 0.7335 0.2592 0.0000; 0.7335 0.2592 0.5000; 0.4835 0.9907 0.0000; 0.4835 0.9907 0.5000; 0.5165 0.7593 0.7500; 0.5165 0.7593 0.2500; 0.4835 0.4907 0.0000; 0.4835 0.4907 0.5000; 0.5165 0.2593 0.7500; 0.5165 0.2593 0.2500; 0.2665 0.9908 0.7500; 0.2665 0.9908 0.2500; 0.2335 0.7592 0.0000; 0.2335 0.7592 0.5000; 0.2665 0.4908 0.7500; 0.2665 0.4908 0.2500; 0.2335 0.2592 0.0000; 0.2335 0.2592 0.5000", "O": "0.8686 0.8534 0.8748; 0.8814 0.8534 0.6248; 0.8686 0.8534 0.3748; 0.8814 0.8534 0.1248; 0.9351 0.5878 0.8173; 0.8149 0.5879 0.5672; 0.9351 0.5878 0.3173; 0.8149 0.5879 0.0672; 0.8686 0.3534 0.8748; 0.8814 0.3534 0.6248; 0.8686 0.3534 0.3748; 0.8814 0.3534 0.1248; 0.9351 0.0878 0.8173; 0.8149 0.0879 0.5672; 0.9351 0.0878 0.3173; 0.8149 0.0879 0.0672; 0.6186 0.8966 0.8749; 0.6314 0.8966 0.6249; 0.6186 0.8966 0.3749; 0.6314 0.8966 0.1249; 0.6851 0.6622 0.8171; 0.5649 0.6622 0.5672; 0.6851 0.6622 0.3171; 0.5649 0.6622 0.0672; 0.6186 0.3966 0.8749; 0.6314 0.3966 0.6249; 0.6186 0.3966 0.3749; 0.6314 0.3966 0.1249; 0.6851 0.1622 0.8171; 0.5649 0.1622 0.5672; 0.6851 0.1622 0.3171; 0.5649 0.1622 0.0672; 0.3686 0.8534 0.8748; 0.3814 0.8534 0.6248; 0.3686 0.8534 0.3748; 0.3814 0.8534 0.1248; 0.4352 0.5878 0.8173; 0.3149 0.5879 0.5672; 0.4351 0.5878 0.3173; 0.3149 0.5879 0.0672; 0.3686 0.3534 0.8748; 0.3814 0.3534 0.6248; 0.3686 0.3534 0.3748; 0.3814 0.3534 0.1248; 0.4351 0.0878 0.8173; 0.3149 0.0879 0.5672; 0.4352 0.0878 0.3173; 0.3149 0.0879 0.0672; 0.1186 0.8966 0.8749; 0.1314 0.8966 0.6249; 0.1186 0.8966 0.3749; 0.1314 0.8966 0.1249; 0.1851 0.6622 0.8171; 0.0649 0.6622 0.5672; 0.1851 0.6622 0.3171; 0.0649 0.6622 0.0672; 0.1186 0.3966 0.8749; 0.1314 0.3966 0.6249; 0.1186 0.3966 0.3749; 0.1314 0.3966 0.1249; 0.1851 0.1622 0.8171; 0.0649 0.1622 0.5672; 0.1851 0.1622 0.3171; 0.0649 0.1622 0.0672"}}, "run_times": ["one phase's search with PET-MAD, and its r²SCAN+rVV10 relaxations in our DFT code, 3 runs (96 atoms): 83 to 106 s each on 4 vCPUs (AMD EPYC).", "one phase's r²SCAN+rVV10 relaxations in our DFT code as a clamped film, with starts and steps from PET-MAD, 3 runs (96 atoms): 83 to 286 s each on 4 vCPUs (AMD EPYC).", "r²SCAN+rVV10 relaxations and responses to fields and strains, for 3 phases, in our DFT code (96 atoms): 6,903 s on 8 vCPUs (AMD EPYC).", "the phases relaxed again in r²SCAN, in our DFT code, with steps from PET-MAD (96 atoms): 250 s on 4 vCPUs (AMD EPYC).", "r²SCAN relaxations and responses to fields and strains, for 3 phases, in our DFT code (96 atoms): 3,862 s on 8 vCPUs (AMD EPYC).", "the phases relaxed again in PBEsol, in our DFT code, with steps from PET-MAD (96 atoms): 186 s on 4 vCPUs (AMD EPYC).", "PBEsol relaxations and responses to fields and strains, for 3 phases, in our DFT code (96 atoms): 3,173 s on 8 vCPUs (AMD EPYC).", "the phases relaxed again in LDA, in our DFT code, with steps from PET-MAD (96 atoms): 206 s on 4 vCPUs (AMD EPYC).", "LDA relaxations and responses to fields and strains, for 3 phases, in our DFT code (96 atoms): 2,939 s on 8 vCPUs (AMD EPYC).", "HSE06 single points in our DFT code, with a search for lower electronic states (96 atoms): 31 s on one H200."]}